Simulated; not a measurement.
{"formula": "Cs3Sb2Cl9", "space_group": "P-3m1", "property": "effective masses", "method": {"name": "r²SCAN+rVV10 without spin–orbit coupling or phonons, as the bare bands' conductivity masses, averaged over each edge's carriers at 300 K", "program": "The DFT code and BoltzTraP2 26.3.1", "known_error": "In our tests against HSE06 with spin–orbit coupling, r²SCAN's mean masses were 8% off for the electrons of 12 semiconductors and 13% off for the holes of nine, which were mostly too light."}, "notes": ["A carrier's mass is the harmonic mean over directions.", "The distance to the next band is the least at one k-point, among the states within 0.1 eV of the edge.", "Spin–orbit coupling on its heavy atoms can change the masses markedly.", "Coordinates of k are in the reciprocal axes of the conventional cell.", "The remaining notes are on the crystal's structure and ground state.", "The gap of a halide in r²SCAN+rVV10 is typically 25 to 35% too narrow, by our tests.", "With spin–orbit coupling a gap in r²SCAN+rVV10 is usually too narrow, so it needn't be nearer the real one than the gap without."], "structure": {"cell": {"a": 7.497, "c": 9.231}, "sites": [["Cs", "1a", 0, 0, 0], ["Cs", "2d", "1/3", "2/3", 0.3311], ["Sb", "2d", "1/3", "2/3", 0.8094], ["Cl", "3e", 0.5, 0, 0], ["Cl", "6i", 0.1714, 0.8286, 0.6611]], "relaxed_in": "r²SCAN+rVV10", "starting_structure": "a calculated one from the Materials Project"}, "values": {"electron_mass_mₑ": 0.83, "electron_masses_by_direction_mₑ": {"in the ab plane": 0.98, "along c": 0.63}, "electron_density_of_states_mass_mₑ": 2.6, "effective_density_of_conduction_states_at_300_K_per_cm3": 1e+20, "conduction_bottom_at": "near k = (0, 0.17, 0.42)", "distance_to_the_next_conduction_band_eV": 0.0, "hole_mass_mₑ": 0.9, "hole_masses_by_direction_mₑ": {"in the ab plane": 1.4, "along c": 0.52}, "hole_density_of_states_mass_mₑ": 1.1, "effective_density_of_valence_states_at_300_K_per_cm3": 2.7e+19, "valence_top_at": "Γ", "distance_to_the_next_valence_band_eV": 1.96}, "ground_state": {"method": "r²SCAN+rVV10", "program": "dft", "energy_above_hull_meV_per_atom": 0, "magnetic_order": "none"}, "run_times": {"this_property": ["r²SCAN+rVV10 single point with band energies, 6 runs (14 atoms, 18 k-points): from 8 s (bands at 24 k-points) to 26 s (bands at 251 k-points) on 16 vCPUs (AMD EPYC), summing to 1.8 min.", "r²SCAN+rVV10 single point with band energies (14 atoms, 18 k-points, bands at 1 k-point): 8 s on 4 vCPUs (AMD EPYC).", "BoltzTraP2, band interpolation and Boltzmann transport (14 atoms, 4 bands, 473 irreducible k-points): 8 s on 4 vCPUs (Intel Xeon).", "Together these used 30 vCPU-minutes."]}}